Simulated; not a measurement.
{"formula": "BaGa2SiSe6", "space_group": "P1", "property": "piezoelectric response", "method": {"name": "r²SCAN+rVV10, from the Berry phases and stresses of strained cells, the Born charges and the vibrations at Γ, at 0 K, with the response to a field in r²SCAN", "program": "dft", "known_error": "In our tests of r²SCAN on three crystals like wurtzite, d₃₃ was 2 to 20% from the measured one, and a soft crystal's coefficients, or those whose electrons' and atoms' parts largely cancel, can be much further off."}, "notes": ["The coefficients are the independent ones of one domain, in Voigt's notation, with x along a and y in the plane of a and b. e is for a held strain, and d for a free crystal. Both change sign in the inverted crystal.", "The remaining notes are on the crystal's structure and ground state.", "The gap in r²SCAN+rVV10 is typically 20 to 30% too narrow, by our tests."], "structure": {"cell": {"a": 6.411, "b": 6.518, "c": 6.644, "alpha": 98.99, "beta": 103.7, "gamma": 98.1}, "sites": [["Ba", "1a", 0, 0, 0], ["Ga", "1a", 0.5352, 0.395, 0.8318], ["Ga", "1a", 0.7988, 0.5354, 0.423], ["Si", "1a", 0.3809, 0.8255, 0.5637], ["Se", "1a", 0.1252, 0.5983, 0.2958], ["Se", "1a", 0.244, 0.131, 0.5821], ["Se", "1a", 0.4367, 0.7412, 0.8892], ["Se", "1a", 0.5724, 0.2576, 0.1487], ["Se", "1a", 0.6999, 0.8804, 0.4719], ["Se", "1a", 0.8844, 0.4487, 0.7651]], "relaxed_in": "r²SCAN+rVV10", "starting_structure": "a calculated one from the Materials Project"}, "values": {"largest_longitudinal_e_C_per_m2": 0.68, "largest_longitudinal_d_pC_per_N": 15.2, "largest_shear_d_pC_per_N": 30.9, "size_of_hydrostatic_d_pC_per_N": 6.4, "largest_longitudinal_g_mV_m_per_N": 131, "largest_thickness_coupling_k2_percent": 5.3, "largest_shear_thickness_coupling_k2_percent": 5.1, "largest_clamped_film_e31f_C_per_m2": 0.35, "largest_harvesting_figure_GPa": 1.1, "e_C_per_m2": {"e11": 0.04, "e12": 0.02, "e13": 0.01, "e14": -0.1, "e15": -0.24, "e16": -0.03, "e21": -0.01, "e22": -0.29, "e23": -0.13, "e24": -0.13, "e25": -0.13, "e26": -0.07, "e31": -0.07, "e32": -0.05, "e33": -0.42, "e34": -0.24, "e35": -0.05, "e36": -0.11}, "d_pC_per_N": {"d11": -0.9, "d12": 1.2, "d13": 2.1, "d14": 0.3, "d15": -29.5, "d16": 4.5, "d21": 1.7, "d22": -5.0, "d23": 0.2, "d24": -4.1, "d25": -9.8, "d26": -4.4, "d31": 1.3, "d32": 0.7, "d33": -7.1, "d34": -13.5, "d35": 6.0, "d36": -5.2}}, "ground_state": {"method": "r²SCAN+rVV10", "program": "dft", "energy_above_hull_meV_per_atom": 0, "magnetic_order": "none"}, "notes_on_the_results": {"notes": ["Elastic constants, with the atoms free and no field: C₁₁ = 71.6, C₁₂ = 19.9, C₁₃ = 10.8, C₂₂ = 68.2, C₂₃ = 21.0, C₃₃ = 71.1, C₄₄ = 20.9, C₅₅ = 9.2 and C₆₆ = 18.5 GPa, among others.", "The longitudinal e is largest in size along (x, y, z) = (0.33, 0.54, 0.77), at −0.68 C/m². Of that, +0.38 comes from the electrons with the atoms held, and −1.06 from the atoms' shifts.", "A plate's most nearly longitudinal thickness vibration has a coupling k² of up to 5.3%, with the plate's normal along (x, y, z) = (0.32, 0.53, 0.78). Along it, the static permittivity with the cell held is 13.5, and the stiffness against stretching is 69 GPa. A shear thickness vibration's k² is up to 5.1%, with the normal along (x, y, z) = (−0.99, 0.00, 0.10). Its motion is along (x, y, z) = (0.06, −0.30, 0.95), with an e of 0.21 C/m² in size and a stiffness at zero field of 7.5 GPa. The static permittivity along that normal is 12.8.", "In a film that its substrate holds in the plane, the transverse coefficient e₃₁,f, which is the charge on its faces for a stretch in the plane, is up to 0.35 C/m² in size, with the film's normal along (x, y, z) = (0.96, 0.00, 0.28). With that normal, e₃₁,f is +0.35 C/m² for a stretch along (x, y, z) = (−0.26, −0.43, 0.86), against +0.04 for one across that. Of the +0.35, −0.38 comes from the electrons with the atoms held, and +0.73 from the atoms' shifts. The harvesting figure e₃₁,f²/ε is up to 1.1 GPa, with the normal along (x, y, z) = (0.96, −0.06, 0.26), where the film's relative permittivity is 13.1.", "In size, the largest longitudinal d is 15.2 pC/N, along (x, y, z) = (−0.71, −0.08, 0.70). The largest voltage coefficient g of a plate with electrodes on its faces, which is d over the free crystal's permittivity, both along its normal, is 131 mV m/N, along (x, y, z) = (−0.70, −0.09, 0.71). The largest shear coefficient of any cut is 30.9 pC/N in size, with the field along (x, y, z) = (0.99, 0.12, −0.07), and the shear in a plane that contains the field. The hydrostatic coefficient, which is the polarisation that an equal pressure on all sides gives, is 6.4 pC/N in size."]}, "run_times": {"this_property": ["r²SCAN+rVV10 finite-difference Γ-point phonons with their ground state (10 atoms, 60 k-points): 4.6 min on 16 vCPUs (AMD EPYC).", "r²SCAN DFPT permittivity and Born charges with their ground state (10 atoms, 60 k-points, further k-points of its own for the field's response): 48 s on 16 vCPUs (AMD EPYC).", "r²SCAN+rVV10 single point with Berry-phase polarisation, 13 runs (10 atoms, 4×4×4 k-mesh): 29 to 31 s each on 4 vCPUs (AMD EPYC), summing to 6.4 min.", "Together these used 1.9 vCPU-hours."]}}